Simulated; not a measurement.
{"formula": "BaHgF6", "space_group": "R-3m", "property": "electric field gradients and quadrupole couplings", "method": {"name": "r²SCAN", "program": "dft", "known_error": "These runs use the DFT code's usual PAW data, as the ground state did."}, "notes": ["The gradients are for atoms at rest. Vzz is the tensor's principal value of largest size. A coupling is the size of eQVzz/h, for the isotope's tabulated quadrupole moment Q (Stone, IAEA, INDC(NDS)-0833, 2021).", "Spin–orbit coupling is left out, which can move the gradients at and beside Hg. In our tests it moved some heavy elements' by next to nothing, and Bi's in Bi₂Se₃ by over half.", "We haven't compared a gradient at Hg with measurement, so the known error doesn't cover it.", "The gradients are those of the magnetic state, whose order, uneven filling of the orbitals or slight distortion can give a site a gradient or an asymmetry that the structure's symmetry forbids. Where it makes a site's atoms differ, the largest is given. An NQR line leaves out the hyperfine field of that order, which would split it.", "The remaining notes are on the crystal's structure and ground state.", "The gap of a halide in r²SCAN is typically 25 to 35% too narrow, by our tests.", "r²SCAN can choose the wrong magnetic order, or give one to a crystal that really has none."], "values": {"sites": {"Ba": {"Vzz_1e21_V_per_m2": 1.12, "asymmetry": 0.0, "isotope": "137Ba", "quadrupole_coupling_size_MHz": 6.41, "highest_NQR_line_MHz": 3.21}, "Hg": {"Vzz_1e21_V_per_m2": -8.04, "asymmetry": 0.0, "Vzz_axis": "along c", "isotope": "201Hg", "quadrupole_coupling_size_MHz": 75.2, "highest_NQR_line_MHz": 37.6}, "F": {"Vzz_1e21_V_per_m2": 20.6, "asymmetry": 0.19}}}, "structure": {"cell": {"a": 7.605, "c": 7.449}, "sites": [["Ba", "3a", 0, 0, 0], ["Hg", "3b", 0, 0, 0.5], ["F", "18h", 0.1196, 0.8804, 0.6817]], "relaxed_in": "r²SCAN", "starting_structure": "a calculated one from the Alexandria database"}, "ground_state": {"method": "r²SCAN", "program": "dft", "energy_above_hull_meV_per_atom": 0, "magnetic_order": "antiferromagnetic"}, "run_times": {"this_property": ["r²SCAN single point with electric field gradients (32 atoms, 108 k-points, spin-polarised): 64 s on 4 vCPUs (Intel Xeon)."]}}